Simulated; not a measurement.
{"formula": "BaSnF6", "space_group": "R-3", "property": "spin–orbit splittings at the band edges", "method": {"name": "r²SCAN with spin–orbit coupling", "program": "dft", "known_error": "In our tests on 11 semiconductors with no atom heavier than tellurium, r²SCAN's split-off energies were typically 5% under the measured ones (in Carrier and Wei, arXiv:cond-mat/0403409), while its gaps are usually too narrow, and its spin splittings have had only one test against measurement (Sakano et al., arXiv:1205.3005)."}, "notes": ["The bands, and so the gap, were made self-consistent with spin–orbit coupling, with no atom moved.", "The crystal has an inversion, which with time reversal keeps every level twofold, so no band's spins are split.", "The remaining notes are on the crystal's structure and ground state.", "The gap of a halide in r²SCAN is typically 25 to 35% too narrow, by our tests."], "values": {"r²SCAN_gap_without_the_coupling_eV": 6.38, "r²SCAN_gap_with_the_coupling_eV": 6.39, "valence_top_at": "Γ", "conduction_bottom_at": "Γ", "valence_split_off_energy_eV": 0.059, "valence_spin_splitting_meV": 0, "valence_spin_splitting_coefficient_α_eV_Å": 0, "conduction_spin_splitting_meV": 0, "conduction_spin_splitting_coefficient_α_eV_Å": 0}, "structure": {"cell": {"a": 7.405, "c": 7.383}, "sites": [["Ba", "3a", 0, 0, 0], ["Sn", "3b", 0, 0, 0.5], ["F", "18f", 0.0668, 0.2346, 0.6656]], "relaxed_in": "r²SCAN", "starting_structure": "a calculated one from the Materials Project"}, "ground_state": {"method": "r²SCAN", "program": "dft", "energy_above_hull_meV_per_atom": 0, "magnetic_order": "none"}, "notes_on_the_results": {"notes": ["Without the coupling, the valence edge at Γ has three levels within 110 meV. With it, the second pair of levels there lies 82 meV lower than the first, and the third 132 meV lower. That fits one threefold level which the crystal field has split, with a split-off energy of 59 meV, though the levels' orbitals weren't examined.", "Without the coupling, the conduction edge isn't a threefold level that lies clear of the other bands, so it gets no split-off energy."]}, "run_times": {"this_property": ["r²SCAN+SOC single point with band energies (8 atoms, 81 k-points, with a search for the band edges): 35 s on 16 vCPUs (Intel Xeon)."]}}